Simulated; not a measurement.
{"material": "amorphous Al₅₄Ta₄₆ oxide", "family": "amorphous high-κ oxides", "design": {"base": "Al", "second": "Ta", "second_percent": 46, "third": null, "third_percent": 0, "fourth": null, "fourth_percent": 0, "nitrogen": 0}, "nominal_atomic_percent": {"Al": 18.24, "O": 66.22, "Ta": 15.54}, "method": "The learned potential PET-MAD-S 1.6 cooled 6 melts of about 101 atoms (starting temperature 4000 to 4500 K) at 88 to 99 K/ps, with its pressure corrected to DFT's, to 45% of their starting temperature, and then to 300 K in a few ps. r²SCAN+rVV10 then relaxed each glass's atoms and volume at 0 K. Springs kept the hot anions from pairing. So fast a quench leaves more disorder than a real glass has, and the composition may really crystallise or unmix. VASP then calculated the cells in r²SCAN+rVV10 at one k-point, without spin. A cell counts as relaxed if no force is over 0.15 eV/Å. A learned potential proposes how the ions follow a strain or a field, and directions in which it slides are pinned. That can leave one cell's modulus a fifth too high. The moduli are Voigt's averages, an upper bound. Neighbours are counted within 1.32 times the cation's usual distance to its three nearest anions, and their means are over the cations. The mean bond length averages each kind of bond's median. The formation energy is from the elements' crystals and molecules, whose runs had their own cutoff and k-meshes, with no correction. The electrons' responses are plain r²SCAN's. The spectrum is of independent electrons on a finer mesh, with the empty bands raised by HSE06's shift. Tauc's line is fitted where α is 30,000 to 200,000 per cm, and no gap is given where it ends well below the cells' lowest transitions. The index is at 633 nm, from ε∞ in a finite field, with that spectrum's dispersion.", "check_against_measurements": {"summary": "Against measurements on dense films and bulk glasses of oxides and oxynitrides, this method's mean error, and its root-mean-square error in a change, were: density 1% low and 5% (45 cases); Young's modulus 18% low and 21% (29 cases); index 1% high and 3% (34 cases); dielectric constant κ 3% low and 37% (76 cases); Tauc gap 13% low and 23% (31 cases, and 1 with no value). Over amorphous materials of all sorts, they were 1% high and 2% for 50 bond lengths, and 1% high and 13% for 53 coordination numbers. No formation energy or thermal conductivity was compared.", "properties": {"density": {"bar": "met", "least_change_taken_as_resolved": "12%"}, "Young's modulus": {"bar": "missed, with an error in a change of 21% (23% among films), against a bar of 11% and 64% for predicting no change", "least_change_taken_as_resolved": "26%"}, "refractive index": {"bar": "missed, with an error in a change of 4.1% among films, against a bar of 3.5% and 19% for predicting no change", "least_change_taken_as_resolved": "7%"}, "dielectric constant κ": {"bar": "missed, with an error in a change of 37% (45% among films), against a bar of 15% and 90% for predicting no change", "least_change_taken_as_resolved": "57%"}, "Tauc gap": {"bar": "missed, with an error in a change of 23%, against a bar of 9% and 39% for predicting no change", "least_change_taken_as_resolved": "26%"}, "mean bond length": {"bar": "missed, with an error in a change of 2.7% among films, against a bar of 2% and 22% for predicting no change", "least_change_taken_as_resolved": "4%"}, "mean coordination number": {"bar": "missed, with an error in a change of 13% (15% among films), against a bar of 10% and 69% for predicting no change", "least_change_taken_as_resolved": "17%"}}}, "density_g_per_cm3": {"mean": 5.763, "standard_error": 0.088, "cells": 6}, "youngs_modulus_gpa": {"mean": 110.641, "standard_error": 4.79, "cells": 6}, "refractive_index": {"mean": 1.895, "standard_error": 0.016, "cells": 4}, "static_dielectric_constant": {"mean": 12.046, "standard_error": 0.552, "cells": 4}, "tauc_gap_ev": {"mean": 4.985, "standard_error": 0.065, "cells": 4}, "mean_coordination": {"mean": 5.015, "standard_error": 0.071, "cells": 6}, "mean_bond_length_angstrom": {"mean": 1.883, "standard_error": 0.004, "cells": 6}, "formation_energy_ev_per_atom": {"mean": -3.103, "standard_error": 0.007, "cells": 6}, "reuss_lower_bound_on_youngs_modulus_gpa": 100.104, "neighbours": {"Al": {"O": {"number": 4.536, "median_distance_angstrom": 1.802}}, "O": {"Al": {"number": 1.248, "median_distance_angstrom": 1.802}, "Ta": {"number": 1.31, "median_distance_angstrom": 1.961}}, "Ta": {"O": {"number": 5.574, "median_distance_angstrom": 1.961}}}, "spectrum": {"note": "Near and below the gap it includes the defect states that so fast a quench leaves.", "photon_energy_ev": [4.0, 4.5, 5.0, 5.5, 6.0, 6.5, 7.0, 7.5, 8.0], "epsilon_2": [0.0, 0.0, 0.044, 0.405, 1.437, 2.641, 3.462, 3.65, 3.726]}, "notes_on_the_results": {"remarks": ["HSE06's highest filled and lowest empty levels at Γ, which may be a defect's, lie 5.01, 4.93, 4.93, 4.77 eV apart in the cells. It puts the six levels on each side of the gap 1.12 eV further apart, on average, than r²SCAN does.", "Tauc's line is fitted to the cells' mean r²SCAN spectrum of independent electrons, raised by that much, where α is 30,000 to 200,000 cm⁻¹. α first reaches 10,000 cm⁻¹ at 5.15 eV and 100,000 cm⁻¹ at 5.75 eV.", "The cells' own indices are 1.861, 1.925, 1.874, 1.917, and those cells' mean density is 5.817 g/cm³."]}, "run_times": ["melt and quench on the learned potential PET-MAD-S 1.6 (with VASP's single points, to correct its pressure), 6 runs (100 to 101 atoms): 5,071 to 5,783 s each on 4 vCPUs (AMD EPYC).", "r²SCAN+rVV10 relaxation in VASP, 6 runs (100 to 101 atoms): 364 to 893 s each on 16 vCPUs (AMD EPYC, Intel Xeon).", "r²SCAN response to a field in VASP, 4 runs (100 to 101 atoms): 1,147 to 2,173 s each on 16 vCPUs (AMD EPYC, Intel Xeon).", "r²SCAN+rVV10 force constants in VASP, 4 runs (100 to 101 atoms): 741 to 836 s each on 16 vCPUs (AMD EPYC, Intel Xeon).", "r²SCAN+rVV10 elastic constants in VASP, 6 runs (100 to 101 atoms): 642 to 1,228 s each on 16 vCPUs (AMD EPYC, Intel Xeon).", "HSE06 levels in VASP, 4 runs (100 to 101 atoms): 156 to 222 s each on 16 vCPUs (AMD EPYC, Intel Xeon).", "r²SCAN optical spectrum in VASP, 4 runs (100 to 101 atoms): 575 to 915 s each on 16 vCPUs (AMD EPYC)."]}